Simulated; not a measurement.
{"formula": "KLiAgCl3", "space_group": "P2_1/m", "property": "effective masses", "method": {"name": "r²SCAN+rVV10 without spin–orbit coupling or phonons, as the bare bands' conductivity masses, averaged over each edge's carriers at 300 K", "program": "The DFT code and BoltzTraP2 26.3.1", "known_error": "We have no test on bands as narrow as its holes', whose masses depend strongly on the functional, and whose real carriers often hop as small polarons, while in our tests the electrons' masses of 12 semiconductors were 8% off HSE06's."}, "notes": ["A carrier's mass is the harmonic mean over directions.", "The distance to the next band is the least at one k-point, among the states within 0.1 eV of the edge.", "Values are capped at 50 mₑ. A heavier mass is only rough, and the interpolation's noise can make it far too light.", "The remaining notes are on the crystal's structure and ground state.", "r²SCAN+rVV10 puts Cu's and Ag's filled d levels too high, so such a compound's gap is typically 1 to 2 eV too narrow, and can close."], "values": {"electron_mass_mₑ": 0.58, "electron_masses_by_direction_mₑ": {"along b": 0.47, "at 16° from the normal to the bc plane": 0.65, "at 16° from c": 0.67}, "electron_density_of_states_mass_mₑ": 0.57, "effective_density_of_conduction_states_at_300_K_per_cm3": 1.1e+19, "conduction_bottom_at": "Γ", "distance_to_the_next_conduction_band_eV": 1.78, "hole_mass_mₑ": 5.6, "hole_masses_by_direction_mₑ": {"along b": 2.0, "at 14° from the normal to the bc plane": "over 50", "at 14° from c": "over 50"}, "hole_density_of_states_mass_mₑ": 10, "effective_density_of_valence_states_at_300_K_per_cm3": 8.1e+20, "valence_top_at": "Γ", "distance_to_the_next_valence_band_eV": 0.0}, "structure": {"cell": {"a": 7.946, "b": 4.016, "c": 9.198, "beta": 108.89}, "sites": [["K", "2e", 0.2025, 0.25, 0.2426], ["Li", "2e", 0.1461, 0.25, 0.6263], ["Ag", "2e", 0.6335, 0.25, 0.0924], ["Cl", "2e", 0.122, 0.25, 0.8793], ["Cl", "2e", 0.5148, 0.25, 0.7863], ["Cl", "2e", 0.8149, 0.25, 0.4944]], "relaxed_in": "r²SCAN+rVV10", "starting_structure": "a calculated one from the Alexandria database"}, "ground_state": {"method": "r²SCAN+rVV10", "program": "dft", "energy_above_hull_meV_per_atom": 29, "magnetic_order": "none"}, "notes_on_the_results": {"notes": ["Holes, whose edge lies at Γ: 1.96 mₑ along b, 56 at 14° from the normal to the bc plane and 120 at 14° from c, with a harmonic mean of 5.60. Their density-of-states mass, with all bands and valleys, is 10.2 mₑ. At the edge's own wavevector, the next band lies 0.19 eV lower. Among the states within 0.1 eV of the edge, that vertical distance falls to zero."]}, "run_times": {"this_property": ["r²SCAN+rVV10 single point with band energies, 5 runs (12 atoms, 36 k-points): from 8 s (bands at 59 k-points) to 19 s (bands at 320 k-points) on 16 vCPUs (Intel Xeon), summing to 66 s.", "r²SCAN+rVV10 single point with band energies, 2 runs (12 atoms, 36 k-points): 12 s (bands at 1 k-point) and 15 s (bands at 5 k-points) on 4 vCPUs (Intel Xeon).", "BoltzTraP2, band interpolation and Boltzmann transport (12 atoms, 4 bands, 583 irreducible k-points): 26 s on 4 vCPUs (AMD EPYC).", "Together these used 21 vCPU-minutes."]}}